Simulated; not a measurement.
{"reaction": "[Ni(H₂O)₆]²⁺ + Cl⁻ ⇌ [NiCl(H₂O)₅]⁺ + H₂O", "what": "Binding of Cl⁻, to give Ni(II) with 1 × chloride, at a net charge of +1", "ligand": {"name": "chloride", "as_a_neutral_molecule": "HCl", "SMILES_without_its_movable_protons,_and_with_its_donors_numbered": "[Cl-:1]"}, "about": "An equilibrium in water at 25 °C and infinite dilution, of the sort that decides what wet etches, cleans and polishes dissolve and keep in solution. A complex here has one central atom, and is given in its lowest form found, with whatever number of bound waters that has. Ions and ligands are crossed to fill series, so many of these species would really precipitate, polymerise or react further, or form too slowly to be seen, and none of that is considered.", "series": ["Binding of Cl⁻, to give M(II) with 1 × chloride, at a net charge of +1", "Binding of L, with a charge of −1, to give Ni(II) with 1 × L, at a net charge of +1", "Binding of Cl⁻, to give Ni(II) with n × chloride, at a net charge of +2 − n"], "method": {"solvent": "There are two models of the water, both inside a continuum. The fuller one gives each solute 12 explicit outer waters, beyond any that are bound to its centre. The other has no outer waters. The continuum has no hydrogen bonds, and hydrates small or highly charged ions too weakly, so without outer waters a reaction that neutralises charge is often too favourable by many powers of ten.", "structures": "The learned potential OrbMol-v2, with a cheap continuum and corrections from DFT, searched the number of bound waters, the donors, the protons' places, the shape and the conformation. The lowest forms were then relaxed in B3LYP-D4 by PySCF, in C-PCM water with SMD's radii, with def2-SVP on H to F, def2-TZVP on heavier atoms (less the main groups' f functions), and diffuse functions on N, chalcogens and halogens. They were ranked by their free energy in ωB97M-V, the main method, less 8 kJ/mol for each bound water, which is our estimate of its gain from outer waters. The lowest was given outer waters, as were any close second and any likely form with one or two more bound waters, which may last only among outer ones. The lowest of those was then taken, by that method and the potential's vibrations, or by DFT's own where those were in doubt. It's used in every method. The model with no outer waters uses the form from which that cluster was begun, which needn't be its own lowest. Except under its clusters, a species is described below as it is with no outer waters.", "outer_waters": "The learned potential searched about 250 arrangements of the outer waters on that form, and B3LYP-D4 relaxed the whole of the likeliest cluster in which the solute keeps its protons and ligands. Its vibrations are from one-sided differences of DFT's forces, less the potential's estimate of their anharmonic error. A solute X has the chemical potential of X(H₂O)₁₂, less that of (H₂O)₁₂ at a twelfth of the liquid's concentration. One minimum so stands for the liquid's many arrangements. Bound waters may come off as it relaxes, which leaves more than 12 outer ones, and those further ones are subtracted at water's own chemical potential. The solute's conformation isn't searched again among the waters, so it may keep an inner hydrogen bond that they would really open. A free ligand, or an ion with only water's ligands, usually has the mean of two or three independent searches. Any CCSD(T) value with outer waters is ωB97M-V's, plus what CCSD(T) changes in the reaction without them, in which each proton is for this counted as H₃O⁺ less H₂O. There is none if a species has another form among the waters.", "free_energies": "All methods share the terms for nuclear motion: a rigid rotor with B3LYP-D4's unscaled harmonic vibrations, from differences of its forces, with Grimme's free-rotor entropy for modes under about 100 cm⁻¹. Small imaginary wavenumbers, which waters' nearly free turns often give, count as real. The terms include the spin's multiplicity and the symmetry number, which for a complex and its clusters is that of its donors on the nearest ideal polyhedron, halved if it's chiral and its ligand isn't. A linear complex has the whole molecule's, if that is larger. Other forms, conformers and orbital degeneracy aren't counted. Solutes are at 1 mol/L, and water is the pure liquid.", "energies": "Final energies are single points by PySCF, in the def2-TZVPD basis with density fitting, in SMD's continuum of water at 25 °C, with SMD18's radii for Br and I and at least 2 Å for each metal. Elements past Kr have def2's scalar-relativistic core potentials, and there is no other relativity, no spin–orbit coupling and no counterpoise correction. The second continuum is C-PCM, with 1.2 times the van der Waals radii (1.32 Å for H, and at least 2.4 Å for metals) and no surface tensions. The values in a vacuum are on the same structures. There most ions with two or more negative charges don't bind their last electrons, which only the basis holds in. Open shells are unrestricted. Several fillings of the centre's open shell were tried where its levels lie close.", "water": "With outer waters, a water molecule's chemical potential is the step from (H₂O)₁₂ to (H₂O)₁₃, by the means of about 16 searches of each. Without them, it's that of one molecule in the continuum, at 55.34 mol/L.", "properties": "Charges, spins and Wiberg's bond orders are of ωB97M-V's orbitals in SMD, in intrinsic atomic orbitals that are built on the free atoms' Hartree–Fock orbitals. The frontier levels are that calculation's too, where the lowest empty one is often a diffuse state, and the dipole is about the centre of mass.", "tests": "Of 464 species that were searched again with twice the starts, 13 came out over 14 kJ/mol lower with outer waters, which is 2.5 powers of ten in a constant, and 13 as much higher. The largest fall was 25 kJ/mol. Of 925 searches of outer waters on ions that had several, 1 ended over 25 kJ/mol above their middle one, or the lower of two. Such a stray is left out, but wouldn't be noticed in a complex with a ligand, which nearly always has only one. In 189 reactions with no outer waters, ωB97M-V/def2-QZVPPD was 2.9 kJ/mol from the main method on average (4.2% of their free energies' mean size). In 189 reactions with no outer waters, ωB97M-V by Psi4 was 0.9 kJ/mol from the main method on average (1.3% of their free energies' mean size).", "runs": "The runs below include those on rival forms, whose warnings needn't apply to the forms that are used."}, "results": [{"model": "with 12 outer waters", "equation": "[Ni(H₂O)₆]²⁺ + Cl⁻ ⇌ [NiCl(H₂O)₅]⁺ + H₂O", "known_error": "Against 553 binding constants that were measured, or follow from measured constants, ωB97M-V's values with 12 outer waters were 2.5 powers of ten off on average (50% of their mean size), with a mean error of +1.8. The other methods' average misses were: PBE0-D3(BJ) 3.3, r²SCAN-D4 2.9, CCSD(T) 2.5 (on 131). Between like-charged cases that differ only in the ion or the ligand, the 2741 changes were off by 67% of their measured mean size, and 92% of the 1754 of a power of ten or more had the right sign. Within one oxidation state, the 2708 changes were off by 67% of their measured mean size, and 92% of the 1736 of a power of ten or more had the right sign. The check of ωB97M-V, whose marks were 2 powers of ten, 50% and 85%, was missed. For the 270 with a ligand that we class, like this one, as binding by one donor, the mean error was +0.3, with a standard deviation of 1.9. For the 137 with this case's charges, the mean error was +1.3, with a standard deviation of 2.0. For the 43 with this ion, the mean error was +3.4, with a standard deviation of 2.5. For the 39 with this ligand, the mean error was −1.0, with a standard deviation of 2.0.", "scatter": "Independent searches of one solute's outer waters scatter by about 6 kJ/mol, which here is a standard deviation of about 1.3 in the value.", "log₁₀ K of binding": {"ωB97M-V": 0.4, "PBE0-D3(BJ)": 0.1, "r²SCAN-D4": -0.2}, "agreement": "The 3 methods differ in sign, and span 0.6. They share the structures and the model of the water, whose errors aren't in that spread."}, {"model": "with no outer waters", "equation": "[Ni(H₂O)₆]²⁺ + Cl⁻ ⇌ [NiCl(H₂O)₅]⁺ + H₂O", "known_error": "Against 553 binding constants that were measured, or follow from measured constants, ωB97M-V's values with no outer waters were 9.3 powers of ten off on average (185% of their mean size), with a mean error of +9.3. The other methods' average misses were: PBE0-D3(BJ) 10.0, r²SCAN-D4 10.1, LC-ωPBE-D3(BJ) 10.4, CCSD(T) 9.1 (on 188). Between like-charged cases that differ only in the ion or the ligand, the 2741 changes were off by 121% of their measured mean size, and 93% of the 1754 of a power of ten or more had the right sign. Within one oxidation state, the 2708 changes were off by 120% of their measured mean size, and 93% of the 1736 of a power of ten or more had the right sign. The check of ωB97M-V, whose marks were 2 powers of ten, 50% and 85%, was missed. For the 270 with a ligand that we class, like this one, as binding by one donor, the mean error was +6.9, with a standard deviation of 5.1. For the 137 with this case's charges, the mean error was +7.7, with a standard deviation of 4.2. For the 43 with this ion, the mean error was +9.3, with a standard deviation of 5.4. For the 39 with this ligand, the mean error was +8.3, with a standard deviation of 4.2.", "log₁₀ K of binding": {"ωB97M-V": 8.8, "PBE0-D3(BJ)": 9.4, "r²SCAN-D4": 9.6, "LC-ωPBE-D3(BJ)": 9.5}, "agreement": "The 4 methods agree in sign, and span 0.8, or 9% of ωB97M-V's value. They share the structures and the model of the water, whose errors aren't in that spread.", "in_another_continuum": {"ωB97M-V in C-PCM": 8.3}}], "free_energy's_parts_kJ_per_mol": {"ωB97M-V energy in a vacuum": -853.8, "ωB97M-V SMD solvation": 815.6, "B3LYP-D4 nuclear motion, with spin and symmetry": -12.3, "total with no outer waters": -50.5, "ωB97M-V change to the model with outer waters": 48.5, "total with 12 outer waters": -2.0}, "species": [{"species": "[Ni(H₂O)₆]²⁺", "spin": "triplet", "spins_tried": ["triplet"], "ωB97M-V_⟨S²⟩": 2.003, "coordination_number": 6, "shape": "octahedral", "bonds_to_the_centre": [{"donor": "H₂O", "B3LYP-D4_lengths_Å": [2.083, 2.084, 2.085, 2.086, 2.086, 2.088], "ωB97M-V_bond_orders": [0.17, 0.17, 0.17, 0.17, 0.17, 0.16]}], "ωB97M-V_charges_e": {"Ni": 1.42, "H₂O, on average": 0.1}, "ωB97M-V_spin_on_the_centre": 1.78, "most_positive_proton": {"on": "O", "ωB97M-V_charge_e": 0.436, "B3LYP-D4_bond_length_Å": 0.972}, "ωB97M-V_levels_eV": {"highest filled": -11.33, "lowest empty": 0.349}, "ωB97M-V_dipole_D": 3.65, "ωB97M-V_SMD_solvation_energy_kJ_per_mol": -916.6, "B3LYP-D4_zero_point_energy_kJ_per_mol": 390.5, "B3LYP-D4_symmetric_stretch_of_the_bonds_to_the_centre_cm⁻¹": 361, "symmetry_number": 24, "searched": {"relaxations by the learned potential": 264, "constitutions ranked by DFT": 7, "forms that DFT began to relax": 5}, "its_clusters_with_outer_waters": [{"hydrogen_bonds_given_to_the_outer_waters": 12, "hydrogen_bonds_taken_from_them": 6, "ωB97M-V_charge_on_them_e": 0.51, "B3LYP-D4_bonds_to_the_centre_Å": {"H₂O": [2.1, 2.103, 2.104, 2.112, 2.113, 2.114]}, "ωB97M-V_chemical_potential_less_that_with_no_outer_waters_kJ_per_mol": -19.2}, {"hydrogen_bonds_given_to_the_outer_waters": 12, "hydrogen_bonds_taken_from_them": 5, "ωB97M-V_charge_on_them_e": 0.55, "B3LYP-D4_bonds_to_the_centre_Å": {"H₂O": [2.098, 2.099, 2.101, 2.102, 2.119, 2.124]}, "ωB97M-V_chemical_potential_less_that_with_no_outer_waters_kJ_per_mol": -19.9}, {"hydrogen_bonds_given_to_the_outer_waters": 12, "hydrogen_bonds_taken_from_them": 5, "ωB97M-V_charge_on_them_e": 0.56, "B3LYP-D4_bonds_to_the_centre_Å": {"H₂O": [2.079, 2.094, 2.108, 2.108, 2.121, 2.14]}, "ωB97M-V_chemical_potential_less_that_with_no_outer_waters_kJ_per_mol": -19.3}]}, {"species": "Cl⁻", "spin": "singlet", "ωB97M-V_most_negative_donor's_charge_e": -1.0, "ωB97M-V_levels_eV": {"highest filled": -8.9, "lowest empty": 2.17}, "ωB97M-V_dipole_D": 0.0, "ωB97M-V_SMD_solvation_energy_kJ_per_mol": -269.7, "B3LYP-D4_zero_point_energy_kJ_per_mol": 0.0, "symmetry_number": 1, "its_clusters_with_outer_waters": [{"hydrogen_bonds_given_to_the_outer_waters": 0, "hydrogen_bonds_taken_from_them": 4, "ωB97M-V_charge_on_them_e": -0.25, "ωB97M-V_chemical_potential_less_that_with_no_outer_waters_kJ_per_mol": -32.2}, {"hydrogen_bonds_given_to_the_outer_waters": 0, "hydrogen_bonds_taken_from_them": 4, "ωB97M-V_charge_on_them_e": -0.27, "ωB97M-V_chemical_potential_less_that_with_no_outer_waters_kJ_per_mol": -30.5}, {"hydrogen_bonds_given_to_the_outer_waters": 0, "hydrogen_bonds_taken_from_them": 4, "ωB97M-V_charge_on_them_e": -0.26, "ωB97M-V_chemical_potential_less_that_with_no_outer_waters_kJ_per_mol": -31.9}]}, {"species": "[NiCl(H₂O)₅]⁺", "spin": "triplet", "spins_tried": ["triplet"], "ωB97M-V_⟨S²⟩": 2.003, "coordination_number": 6, "shape": "octahedral", "opposite_each_other": ["Cl and H₂O", "H₂O and H₂O", "H₂O and H₂O"], "bonds_to_the_centre": [{"donor": "Cl", "B3LYP-D4_lengths_Å": [2.362], "ωB97M-V_bond_orders": [0.28]}, {"donor": "H₂O", "B3LYP-D4_lengths_Å": [2.101, 2.104, 2.106, 2.106, 2.109], "ωB97M-V_bond_orders": [0.16, 0.16, 0.16, 0.16, 0.14]}], "ωB97M-V_charges_e": {"Ni": 1.36, "Cl": -0.79, "H₂O, on average": 0.09}, "ωB97M-V_spin_on_the_centre": 1.77, "most_positive_proton": {"on": "O", "ωB97M-V_charge_e": 0.434, "B3LYP-D4_bond_length_Å": 0.971}, "ωB97M-V_levels_eV": {"highest filled": -9.891, "lowest empty": 0.467}, "ωB97M-V_dipole_D": 9.1, "ωB97M-V_SMD_solvation_energy_kJ_per_mol": -339.9, "B3LYP-D4_zero_point_energy_kJ_per_mol": 326.0, "symmetry_number": 4, "searched": {"relaxations by the learned potential": 264, "constitutions ranked by DFT": 8, "forms that DFT began to relax": 6}, "B3LYP-D4_harmonic_wavenumbers_cm⁻¹": "24 73 90 98 100 108 124 131 132 141 145 152 161 162 225 260 307 331 333 339 455 475 478 488 495 576 582 587 602 608 1576 1582 1584 1589 1592 3739 3740 3740 3742 3751 3813 3813 3814 3817 3824", "B3LYP-D4_atoms_Å": "Ni 0.000 0.000 0.000; Cl -1.042 1.673 1.302; O 1.495 1.340 -0.630; O 0.891 -1.511 -1.171; O -1.148 0.474 -1.701; O 1.251 -0.630 1.572; O -1.429 -1.428 0.576; H 1.582 1.402 -1.595; H 1.274 2.239 -0.335; H 0.965 -1.281 -2.112; H 1.792 -1.744 -0.894; H -1.674 1.272 -1.529; H -1.800 -0.215 -1.913; H 2.138 -0.235 1.518; H 0.899 -0.334 2.428; H -1.963 -1.102 1.320; H -1.042 -2.263 0.885", "its_clusters_with_outer_waters": [{"hydrogen_bonds_given_to_the_outer_waters": 9, "hydrogen_bonds_taken_from_them": 8, "ωB97M-V_charge_on_them_e": 0.29, "B3LYP-D4_bonds_to_the_centre_Å": {"Cl": [2.471], "H₂O": [2.083, 2.087, 2.116, 2.118, 2.132]}, "ωB97M-V_chemical_potential_less_that_with_no_outer_waters_kJ_per_mol": -11.6}], "the_first_cluster's_B3LYP-D4_atoms_Å": "Ni 0.000 0.000 0.000; Cl -1.039 1.818 1.312; O 1.578 1.206 -0.730; O 0.819 -1.518 -1.253; O -1.190 0.446 -1.694; O 1.204 -0.560 1.605; O -1.359 -1.462 0.610; H 1.490 1.276 -1.714; H 1.584 2.132 -0.378; H 1.350 -1.108 -1.954; H 1.457 -2.108 -0.758; H -1.818 1.197 -1.567; H -1.774 -0.338 -1.866; H 2.157 -0.458 1.396; H 1.037 -0.093 2.459; H -2.080 -1.162 1.223; H -0.891 -2.243 1.007; O 0.086 -3.615 1.399; H 0.187 -3.726 2.356; H 0.990 -3.411 1.069; O 2.530 -2.974 0.162; H 3.038 -3.642 -0.360; H 3.134 -2.223 0.327; O -4.615 0.044 -0.582; H -4.181 0.894 -0.807; H -4.131 -0.617 -1.113; O -3.442 -0.334 1.912; H -3.939 -0.206 1.066; H -2.958 0.504 2.026; O -3.055 2.348 -1.067; H -2.622 2.576 -0.221; H -3.226 3.188 -1.520; O 3.637 -0.351 0.338; H 3.096 0.289 -0.178; H 4.393 0.150 0.679; O -0.689 -3.318 -2.838; H -0.115 -2.719 -2.311; H -0.425 -3.170 -3.758; O -2.731 -1.808 -1.736; H -2.312 -1.879 -0.846; H -2.189 -2.413 -2.291; O 0.929 1.011 -3.365; H 0.809 1.812 -3.897; H 0.044 0.817 -2.980; O 3.813 -4.891 -1.310; H 4.621 -5.236 -0.898; H 4.101 -4.571 -2.180; O 0.463 0.735 3.896; H 1.117 1.327 4.299; H -0.112 1.321 3.365; O 1.422 3.643 0.452; H 0.554 3.399 0.832; H 1.235 4.386 -0.143"}], "run_times": ["a search by a learned potential (OrbMol-v2, with a cheap continuum), with single points by B3LYP-D4 in C-PCM water in PySCF, 3 runs (3 to 19 atoms): 18 to 165 s each on 8 vCPUs (AMD EPYC, Intel Xeon).", "relaxation of the likeliest forms by B3LYP-D4 in C-PCM water, in PySCF, 2 runs (17 to 19 atoms): 481 to 728 s each on 8 vCPUs (AMD EPYC).", "a search by a learned potential (OrbMol-v2, with a cheap continuum), with single points and forces by B3LYP-D4 in C-PCM water in PySCF, 2 runs (17 to 19 atoms): 185 to 189 s each on 8 vCPUs (AMD EPYC).", "relaxation of the likeliest forms by B3LYP-D4 in C-PCM water, in PySCF (3 atoms): 17 s on 4 vCPUs (AMD EPYC).", "vibrations by B3LYP-D4 in C-PCM water, in PySCF (3 atoms): 5 s on 4 vCPUs (AMD EPYC).", "def2-TZVPD single points in PySCF, in four functionals in SMD water, and in ωB97M-V also in C-PCM and a vacuum, 10 runs (1 to 19 atoms): 9 to 597 s each on 4 vCPUs (AMD EPYC, Intel Xeon).", "vibrations by B3LYP-D4 in C-PCM water, in PySCF, 2 runs (17 to 19 atoms): 258 to 288 s each on 16 vCPUs (AMD EPYC, Intel Xeon).", "a search of outer waters by a learned potential (OrbMol-v2, with a cheap continuum), 7 runs (37 to 55 atoms): 419 to 1,250 s each on 32 vCPUs (AMD EPYC, Intel Xeon).", "relaxation with outer waters by B3LYP-D4 in C-PCM water, in PySCF, 7 runs (37 to 55 atoms): 310 to 2,155 s each on 16 vCPUs (AMD EPYC, Intel Xeon).", "vibrations with outer waters by B3LYP-D4 in C-PCM water, in PySCF, 15 runs (37 to 55 atoms): 642 to 2,678 s each on 32 vCPUs (AMD EPYC, Intel Xeon).", "def2-TZVPD single points in PySCF, in three functionals in SMD water, 4 runs (53 to 55 atoms): 1,381 to 1,486 s each on 16 vCPUs (AMD EPYC, Intel Xeon).", "single point by B3LYP-D4 in C-PCM water, in PySCF (1 atoms): 11 s on 4 vCPUs (AMD EPYC).", "def2-TZVPD single points in PySCF, in three functionals in SMD water, 3 runs (37 atoms): 535 to 639 s each on 8 vCPUs (AMD EPYC, Intel Xeon)."]}